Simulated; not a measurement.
{"series": "Guests making the same hops into vacancies of amorphous Ti₄₇N₃₃O₂₀, in which only the guest changes", "guest": "Zr", "host": "amorphous Ti₄₇N₃₃O₂₀", "what": "One Zr atom on a site of Ti, hopping into a vacancy of that site's element beside it. A real glass needn't diffuse by vacancies, which can close up, above all when it's warm.", "method": "Plane-wave PAW DFT in our DFT code, in neutral cells at the host's own lattice, with a Gaussian smearing of 0.1 eV and no vibrational terms. r²SCAN relaxed the atoms to about 0.025 eV/Å, and ran climbing-image elastic bands to 0.06, at the one k-point (¼, ¼, ¼) and without the program's default test that a top has only one unstable direction. Its energies are single points with a search for lower electronic states, on a shifted 2×2×2 mesh, with a smooth cutoff centred on 540 eV, and are extrapolated to no smearing. PBEsol and RPBE have the same structures, scaled to the host's volume in that functional, with no relaxation or search of their own, so a very low barrier can come out negative. They start from r²SCAN's state, or for a foreign guest from V to Ni afresh, with a moment on it.", "search": "The learned potential PET-MAD-S 1.6 tried 24 random vacancies, each with up to three of its nearest like atoms. 20 stayed open at both ends of a hop with a barrier, and each took its easiest such hop. r²SCAN ran 12 of them for the host's own atom, and these are among those that it confirmed. So they aren't a fair sample of all its sites, and probably favour that atom over a guest. A guest starts from that atom's band. The potential also relaxed three bowed paths for it, and r²SCAN ran the lowest that went another way, if that was about as low. Other neighbours' hops, and the vacancy's way back round the guest, weren't tried.", "definitions": "The substitution energy is that of exchanging a host atom for the guest, with both elements as reservoirs. It and the binding count from any lower state to which the host relaxed once its atom was put back (host_settled_by_eV). A vacancy's formation energy is against its own element too. The binding is positive where the guest makes the vacancy cheaper to form. The barrier is the path's top over its start. The activation over the host's own atom is the guest's barrier, less that atom's on the same hop and less the binding. An element's reference is its crystal, relaxed in each functional: hexagonal close-packed Zr; hexagonal close-packed Ti. A rate is (kT/h) exp(−barrier/kT), with that prefactor assumed, for a guest that is already at the start. It ignores the hop back, and so is no rate of diffusion. Neighbours lie within 0.45 Å of the sum of the two covalent radii. Charges and volumes are Bader's, and are null where the program warned of unstable basins at or beside the guest, and for Be, whose charges proved erratic. Moments are Hirshfeld's, and in a host that is otherwise no magnet a small one on the cell alone may be an artefact. atoms_near lists those within 3.6 Å of the guest, by their x, y and z from it in Å. band is at the one k-point, and gives each image's distance of the guest from its start in Å, and its energy in eV. Of the other bands, an unfinished one was usually stopped as too high, so its top is no saddle, and one to no well ends under 0.05 eV below its top. band's_warnings are the program's own codes. estimated_change_at_a_relaxed_volume_eV comes from the pressures and the bulk modulus, and isn't included in any value.", "lab_check": "This sort of host hasn't been checked. In metallic glasses, changes between guests in the main method's mean activation over the host's own atom missed those in measured activation energies of diffusion by 105% of their size.", "known_errors": "Sites differ, and one guest's barriers in one host scatter by a median 60% of their mean. A missed path leaves a barrier too high. Twice as many bowed paths from another seed moved 48 barriers by a mean of 0.000 eV (0.0% of their mean size). Going from the one k-point to the mesh moved 1309 barriers of voids and vacancies by a mean of 0.05 eV (5% of their mean size), and a 3×3×3 mesh then moved 16 voids' barriers by a mean of 0.02 eV (1% of their mean size). VASP's r²SCAN, on the same structures, differed from 23 barriers by a mean of 0.005 eV (0.5% of their mean size). The test of a top's order left 13 voids' barriers unchanged, 12 of them in metallic glasses. Three more, in trial cells of nitrides, gave no comparison, as the repeat found a lower start. No larger cell was tried.", "the_host": {"cells": "3 periodic cells with no surface, chosen from four or five for a low energy and no strong Bragg peak, though so small a cell can be partly ordered or demixed. Learned potentials quenched them from the melt (NEP89, under 1 GPa, at about 400 K/ps; PET-MAD-S 1.6 at about 700 K/ps), with springs to keep hot anions from pairing. The learned PET-MAD-S 1.6 annealed each briefly and kept whichever of 400 or more local disturbances, swaps of unlike atoms among them, lowered it, and r²SCAN relaxed it to about zero stress. Such a glass can still settle further, and a deposited film can be more porous, less pure or crystalline.", "atoms_in_a_cell": {"N": 40, "O": 24, "Ti": 56}, "in_r²SCAN_without_spin": {"density_g_cm3": 4.66, "one_cell's_rough_bulk_modulus_GPa": 180, "states_at_the_Fermi_level_per_eV_and_atom": 0.39, "mean_Bader_charges_e": {"N": -1.72, "O": -1.32, "Ti": 1.79}}}, "over_the_hops": {"on_Ti_sites": {"substitution_energy_eV": {"count": 4, "mean": {"r²SCAN": 0.25, "PBEsol": 0.19, "RPBE": 0.24}, "r²SCAN's_range": [-0.22, 0.7], "r²SCAN's_standard_error": 0.21, "methods'_agreement_beyond_0.05_eV": {"on_each_member's_sign": {"agree": 3, "disagree": 0, "too_close_to_tell": 1}, "on_each_pair's_order": {"agree": 6, "disagree": 0}}}, "binding_to_the_vacancy_eV": {"count": 4, "mean": {"r²SCAN": 0.26, "PBEsol": 0.23, "RPBE": 0.2}, "r²SCAN's_range": [0.15, 0.36], "r²SCAN's_standard_error": 0.04, "methods'_agreement_beyond_0.05_eV": {"on_each_member's_sign": {"agree": 4, "disagree": 0}, "on_each_pair's_order": {"agree": 3, "disagree": 0, "too_close_to_tell": 3}}}, "barrier_eV": {"count": 4, "mean": {"r²SCAN": 0.82, "PBEsol": 0.9, "RPBE": 0.78}, "r²SCAN's_range": [0.53, 1.09], "r²SCAN's_standard_error": 0.12, "methods'_agreement_beyond_0.05_eV": {"on_each_member's_sign": {"agree": 4, "disagree": 0}, "on_each_pair's_order": {"agree": 5, "disagree": 0, "too_close_to_tell": 1}}}, "activation_over_the_host's_own_atom_eV": {"count": 4, "mean": {"r²SCAN": -0.36, "PBEsol": -0.37, "RPBE": -0.37}, "r²SCAN's_range": [-0.71, -0.16], "r²SCAN's_standard_error": 0.12, "methods'_agreement_beyond_0.05_eV": {"on_each_member's_sign": {"agree": 4, "disagree": 0}, "on_each_pair's_order": {"agree": 3, "disagree": 0, "too_close_to_tell": 3}}}}}, "hops": [{"hop": 1, "cell": 1, "between_sites_of": "Ti", "barrier_eV": {"r²SCAN": 1.09, "PBEsol": 1.28, "RPBE": 1.01}, "end_over_start_eV": {"r²SCAN": 0.55, "PBEsol": 0.8, "RPBE": 0.59}, "substitution_energy_eV": {"r²SCAN": -0.22, "PBEsol": -0.27, "RPBE": -0.12}, "binding_to_the_vacancy_eV": {"r²SCAN": 0.24, "PBEsol": 0.16, "RPBE": 0.19}, "activation_over_the_host's_own_atom_eV": {"r²SCAN": -0.3, "PBEsol": -0.24, "RPBE": -0.34}, "barrier_of_the_host's_own_atom_eV": {"r²SCAN": 1.15, "PBEsol": 1.36, "RPBE": 1.15}, "vacancy's_formation_energy_with_no_guest_eV": {"r²SCAN": 2.46, "PBEsol": 2.42, "RPBE": 1.74}, "log10_of_the_hop's_rate_per_s": {"100 °C": {"r²SCAN": -1.9, "PBEsol": -4.4, "RPBE": -0.7, "spread": 3.7}, "400 °C": {"r²SCAN": 5.0, "PBEsol": 3.5, "RPBE": 5.6, "spread": 2.1}}, "in_r²SCAN": {"with_no_vacancy": {"distance_from_the_site_Å": 0.3, "neighbours": {"N": {"count": 4, "shortest_Å": 2.12, "mean_Å": 2.36}, "O": {"count": 2, "shortest_Å": 2.08, "mean_Å": 2.14}, "Ti": {"count": 12, "shortest_Å": 2.95, "mean_Å": 3.28}}, "charge_e": 2.11, "volume_Å³": 11.9, "moment_μB": 0.0, "cell's_moment_μB": 1.4}, "at_the_start": {"neighbours": {"N": {"count": 4, "shortest_Å": 2.17, "mean_Å": 2.37}, "O": {"count": 3, "shortest_Å": 2.06, "mean_Å": 2.32}, "Ti": {"count": 11, "shortest_Å": 2.87, "mean_Å": 3.3}}, "charge_e": 2.27, "volume_Å³": 11.5, "moment_μB": 0.0, "cell's_moment_μB": 0.6, "atoms_near": "O 1.42 -1.34 0.66; O -0.10 1.99 -0.68; N 0.59 -0.39 -2.05; N -1.98 0.11 0.94; N -0.70 -2.12 -0.58; O 2.30 1.54 0.39; N 0.73 1.18 2.44; Ti -0.77 1.32 -2.43; Ti 1.30 -2.34 -1.31; Ti 0.20 -2.80 1.33; Ti -2.53 -1.97 0.17; Ti 1.11 2.87 1.10; Ti -1.23 -1.64 -2.57; Ti -1.70 -1.13 2.61; Ti -1.32 1.64 2.59; Ti -3.30 0.44 -1.12"}, "at_the_top": {"neighbours": {"N": {"count": 1, "shortest_Å": 2.06, "mean_Å": 2.06}, "O": {"count": 5, "shortest_Å": 2.01, "mean_Å": 2.32}, "Ti": {"count": 9, "shortest_Å": 2.88, "mean_Å": 3.41}}, "charge_e": 2.35, "volume_Å³": 12.5, "moment_μB": 0.0, "cell's_moment_μB": 0.6, "atoms_near": "O -1.64 1.12 0.30; N -1.17 -1.38 -0.98; O 0.76 0.95 1.69; O 2.09 -0.57 -0.24; O -0.13 -1.99 1.53; O 0.57 2.37 -1.41; Ti -2.57 0.31 -1.25; Ti 2.78 0.64 1.39; Ti -0.45 -3.16 -0.26; Ti -0.74 -1.29 -2.95; O 2.35 -1.11 2.23; Ti -0.41 2.18 2.66; N 2.83 2.16 0.14; Ti 2.81 -1.06 -1.95; Ti -0.48 1.96 -2.98"}, "moving_most_across_the_top": "the guest", "at_the_end": {"neighbours": {"N": {"count": 1, "shortest_Å": 2.14, "mean_Å": 2.14}, "O": {"count": 4, "shortest_Å": 2.04, "mean_Å": 2.12}, "Ti": {"count": 8, "shortest_Å": 2.86, "mean_Å": 3.27}}, "charge_e": 2.28, "volume_Å³": 12.2, "moment_μB": 0.0, "cell's_moment_μB": 0.7}, "jump_Å": 2.82, "neighbours_left_behind": 12, "other_atoms_that_moved_over_1_Å": [], "band": [[0.0, 0.0], [0.2, 0.19], [0.9, 0.97], [1.4, 0.97], [1.8, 0.86], [2.2, 1.09], [2.6, 0.73], [2.8, 0.54]], "moved_with_spin": false, "rise_in_the_cell's_pressure_from_start_to_top_GPa": 0.59, "estimated_change_at_a_relaxed_volume_eV": {"barrier": -0.02}}}, {"hop": 2, "cell": 1, "between_sites_of": "Ti", "barrier_eV": {"r²SCAN": 0.7, "PBEsol": 0.7, "RPBE": 0.72}, "end_over_start_eV": {"r²SCAN": -1.04, "PBEsol": -0.88, "RPBE": -0.83}, "substitution_energy_eV": {"r²SCAN": 0.06, "PBEsol": -0.03, "RPBE": 0.02}, "binding_to_the_vacancy_eV": {"r²SCAN": 0.15, "PBEsol": 0.16, "RPBE": 0.13}, "activation_over_the_host's_own_atom_eV": {"r²SCAN": -0.16, "PBEsol": -0.26, "RPBE": -0.16}, "barrier_of_the_host's_own_atom_eV": {"r²SCAN": 0.71, "PBEsol": 0.8, "RPBE": 0.75}, "vacancy's_formation_energy_with_no_guest_eV": {"r²SCAN": 2.74, "PBEsol": 3.13, "RPBE": 2.19}, "log10_of_the_hop's_rate_per_s": {"100 °C": {"r²SCAN": 3.5, "PBEsol": 3.4, "RPBE": 3.2, "spread": 0.3}, "400 °C": {"r²SCAN": 7.9, "PBEsol": 7.9, "RPBE": 7.8, "spread": 0.1}}, "in_r²SCAN": {"with_no_vacancy": {"distance_from_the_site_Å": 0.1, "neighbours": {"N": {"count": 7, "shortest_Å": 2.21, "mean_Å": 2.34}, "Ti": {"count": 12, "shortest_Å": 2.63, "mean_Å": 3.07}}, "charge_e": 1.84, "volume_Å³": 11.4, "moment_μB": 0.0, "cell's_moment_μB": 1.2}, "at_the_start": {"neighbours": {"N": {"count": 7, "shortest_Å": 2.13, "mean_Å": 2.36}, "Ti": {"count": 11, "shortest_Å": 2.84, "mean_Å": 3.13}}, "charge_e": 2.07, "volume_Å³": 11.3, "moment_μB": 0.0, "cell's_moment_μB": 1.2, "atoms_near": "N -0.10 -1.91 -0.95; N 1.80 0.26 -1.24; N -1.77 0.23 -1.30; N -0.16 2.30 0.15; N -1.54 0.12 1.78; N 1.76 0.34 1.65; Ti 0.16 0.08 2.84; N 0.19 -1.95 2.11; Ti -2.21 -1.62 -0.91; Ti -1.48 2.10 -1.39; Ti 1.43 2.20 -1.34; Ti 1.97 -1.93 -1.06; Ti -1.58 2.09 1.77; Ti 3.20 0.26 0.14; Ti 2.11 -1.96 1.72; Ti -0.13 -3.33 0.51; Ti 1.40 2.66 1.60; Ti -1.84 -1.75 2.29"}, "at_the_top": {"neighbours": {"N": {"count": 4, "shortest_Å": 2.1, "mean_Å": 2.17}, "O": {"count": 1, "shortest_Å": 2.16, "mean_Å": 2.16}, "Ti": {"count": 9, "shortest_Å": 2.73, "mean_Å": 3.25}}, "charge_e": 2.25, "volume_Å³": 11.7, "moment_μB": 0.0, "cell's_moment_μB": 0.7, "atoms_near": "N -2.05 0.04 -0.48; N 2.04 -0.44 -0.30; N -0.19 -2.07 0.41; O 0.15 1.69 -1.35; N -0.29 1.98 1.20; Ti -1.62 2.12 -0.60; Ti -2.26 -1.76 0.42; N 0.16 -1.60 -2.45; Ti 1.34 2.68 0.07; Ti 1.90 -2.33 0.29; N 1.75 0.04 2.81; Ti 3.11 -0.04 1.21; N -1.76 -0.22 2.83; Ti -0.33 -3.12 -1.31; Ti 2.10 -1.68 -2.22"}, "moving_most_across_the_top": "the guest", "at_the_end": {"neighbours": {"N": {"count": 4, "shortest_Å": 2.05, "mean_Å": 2.1}, "O": {"count": 1, "shortest_Å": 2.12, "mean_Å": 2.12}, "Ti": {"count": 7, "shortest_Å": 2.9, "mean_Å": 3.08}}, "charge_e": 2.23, "volume_Å³": 11.8, "moment_μB": 0.0, "cell's_moment_μB": 0.3}, "jump_Å": 2.3, "neighbours_left_behind": 11, "other_atoms_that_moved_over_1_Å": [], "band": [[0.0, 0.0], [0.0, 0.12], [0.2, 0.31], [0.4, 0.34], [0.8, 0.5], [1.3, 0.62], [2.0, -0.41], [2.2, -0.94], [2.3, -1.06]], "moved_with_spin": false, "rise_in_the_cell's_pressure_from_start_to_top_GPa": -0.37, "estimated_change_at_a_relaxed_volume_eV": {"barrier": 0.01}}}, {"hop": 3, "cell": 2, "between_sites_of": "Ti", "barrier_eV": {"r²SCAN": 0.53, "PBEsol": 0.51, "RPBE": 0.37}, "end_over_start_eV": {"r²SCAN": 0.19, "PBEsol": 0.37, "RPBE": 0.25}, "substitution_energy_eV": {"r²SCAN": 0.48, "PBEsol": 0.4, "RPBE": 0.4}, "binding_to_the_vacancy_eV": {"r²SCAN": 0.36, "PBEsol": 0.31, "RPBE": 0.27}, "activation_over_the_host's_own_atom_eV": {"r²SCAN": -0.71, "PBEsol": -0.71, "RPBE": -0.74}, "barrier_of_the_host's_own_atom_eV": {"r²SCAN": 0.88, "PBEsol": 0.92, "RPBE": 0.84}, "vacancy's_formation_energy_with_no_guest_eV": {"r²SCAN": 2.26, "PBEsol": 2.71, "RPBE": 1.71}, "log10_of_the_hop's_rate_per_s": {"100 °C": {"r²SCAN": 5.7, "PBEsol": 5.9, "RPBE": 7.9, "spread": 2.2}, "400 °C": {"r²SCAN": 9.2, "PBEsol": 9.3, "RPBE": 10.4, "spread": 1.2}}, "in_r²SCAN": {"with_no_vacancy": {"distance_from_the_site_Å": 0.1, "neighbours": {"N": {"count": 5, "shortest_Å": 2.15, "mean_Å": 2.26}, "O": {"count": 1, "shortest_Å": 2.11, "mean_Å": 2.11}, "Ti": {"count": 11, "shortest_Å": 2.86, "mean_Å": 3.11}}, "charge_e": 1.94, "volume_Å³": 11.7, "moment_μB": 0.0}, "at_the_start": {"neighbours": {"N": {"count": 5, "shortest_Å": 2.12, "mean_Å": 2.3}, "O": {"count": 1, "shortest_Å": 2.15, "mean_Å": 2.15}, "Ti": {"count": 10, "shortest_Å": 2.81, "mean_Å": 3.17}}, "charge_e": 2.01, "volume_Å³": 12.3, "moment_μB": 0.0, "atoms_near": "N 1.14 1.38 -1.15; N -0.20 -0.81 1.98; O -0.89 -1.84 -0.68; N 1.98 -0.87 0.14; N -2.19 0.53 0.42; N -1.54 0.15 -2.31; Ti 2.24 -0.19 -1.69; Ti -1.67 0.44 2.29; Ti 1.51 -1.86 1.72; Ti -2.77 -1.13 -0.44; Ti -0.14 1.54 -2.67; Ti -0.40 -1.41 -2.75; Ti 0.30 3.20 -0.44; Ti -2.62 1.58 -1.32; N -1.21 2.85 -1.71; O 1.04 -0.23 -3.39; Ti -1.10 -2.87 1.82"}, "at_the_top": {"neighbours": {"N": {"count": 5, "shortest_Å": 2.1, "mean_Å": 2.29}, "O": {"count": 1, "shortest_Å": 2.67, "mean_Å": 2.67}, "Ti": {"count": 9, "shortest_Å": 2.75, "mean_Å": 3.12}}, "charge_e": 1.95, "volume_Å³": 12.6, "moment_μB": 0.0, "atoms_near": "N 0.87 0.94 -1.67; N -0.53 -1.35 1.54; N 1.73 -1.29 -0.29; N -2.28 0.15 -0.09; O -0.95 -2.15 -1.27; Ti -2.04 -0.10 1.84; N 1.37 1.23 2.06; Ti 1.23 -2.35 1.25; Ti 2.09 -0.54 -2.00; Ti 0.02 2.80 -1.01; Ti -0.38 2.44 1.93; Ti 0.62 -0.31 3.06; Ti -2.73 -1.55 -0.99; Ti -0.42 1.04 -3.16; N -1.88 -0.30 -2.91; Ti -2.85 1.13 -1.84"}, "moving_most_across_the_top": "the guest", "at_the_end": {"neighbours": {"N": {"count": 4, "shortest_Å": 2.09, "mean_Å": 2.12}, "Ti": {"count": 10, "shortest_Å": 2.81, "mean_Å": 3.17}}, "charge_e": 1.89, "volume_Å³": 13.1, "moment_μB": 0.0}, "jump_Å": 1.64, "neighbours_left_behind": 7, "other_atoms_that_moved_over_1_Å": [], "band": [[0.0, 0.0], [0.3, 0.24], [0.8, 0.53], [1.3, 0.4], [1.6, 0.34], [1.7, 0.39], [1.6, 0.21]], "moved_with_spin": false, "rise_in_the_cell's_pressure_from_start_to_top_GPa": 0.25, "estimated_change_at_a_relaxed_volume_eV": {"barrier": -0.01}}}, {"hop": 4, "cell": 3, "between_sites_of": "Ti", "barrier_eV": {"r²SCAN": 0.94, "PBEsol": 1.1, "RPBE": 1.02}, "end_over_start_eV": {"r²SCAN": -0.92, "PBEsol": -0.5, "RPBE": -0.55}, "substitution_energy_eV": {"r²SCAN": 0.7, "PBEsol": 0.67, "RPBE": 0.65}, "binding_to_the_vacancy_eV": {"r²SCAN": 0.28, "PBEsol": 0.28, "RPBE": 0.22}, "activation_over_the_host's_own_atom_eV": {"r²SCAN": -0.29, "PBEsol": -0.28, "RPBE": -0.24}, "barrier_of_the_host's_own_atom_eV": {"r²SCAN": 0.94, "PBEsol": 1.1, "RPBE": 1.04}, "vacancy's_formation_energy_with_no_guest_eV": {"r²SCAN": 1.98, "PBEsol": 2.32, "RPBE": 1.37}, "log10_of_the_hop's_rate_per_s": {"100 °C": {"r²SCAN": 0.2, "PBEsol": -1.9, "RPBE": -0.9, "spread": 2.1}, "400 °C": {"r²SCAN": 6.1, "PBEsol": 4.9, "RPBE": 5.5, "spread": 1.2}}, "in_r²SCAN": {"with_no_vacancy": {"distance_from_the_site_Å": 0.1, "neighbours": {"N": {"count": 6, "shortest_Å": 2.11, "mean_Å": 2.25}, "Ti": {"count": 11, "shortest_Å": 2.7, "mean_Å": 3.0}}, "charge_e": 1.82, "volume_Å³": 11.1, "moment_μB": 0.0, "cell's_moment_μB": 1.4}, "at_the_start": {"neighbours": {"N": {"count": 6, "shortest_Å": 2.07, "mean_Å": 2.23}, "Ti": {"count": 10, "shortest_Å": 2.73, "mean_Å": 3.03}}, "charge_e": 2.01, "volume_Å³": 11.1, "moment_μB": 0.0, "cell's_moment_μB": 1.0, "atoms_near": "N 1.80 -0.18 -1.01; N 0.01 -2.05 0.46; N -1.85 -0.15 -1.18; N -1.25 0.58 1.85; N 1.27 1.43 1.31; N 0.16 2.15 -1.06; Ti -0.59 2.51 0.90; Ti 2.07 1.85 -0.55; Ti 2.02 -2.00 -0.26; Ti -1.28 -1.53 2.12; Ti -2.87 0.49 0.63; Ti -1.55 1.61 -1.99; Ti -2.04 -2.16 -0.75; Ti 0.49 0.58 3.05; Ti 2.89 0.26 1.58; O -2.36 2.32 -0.08; Ti 1.40 -2.09 2.36; N -2.86 -1.70 1.05"}, "at_the_top": {"neighbours": {"N": {"count": 5, "shortest_Å": 2.05, "mean_Å": 2.24}, "O": {"count": 1, "shortest_Å": 2.76, "mean_Å": 2.76}, "Ti": {"count": 8, "shortest_Å": 2.8, "mean_Å": 3.06}}, "charge_e": 2.19, "volume_Å³": 12.0, "moment_μB": 0.0, "cell's_moment_μB": 1.1, "atoms_near": "N -2.01 -0.08 -0.42; N 2.07 -0.01 0.24; N -0.02 -1.97 0.86; N 0.24 2.22 -0.09; N -0.95 0.48 2.43; O -0.65 0.89 -2.53; Ti -1.63 2.01 -1.07; Ti 2.00 -1.88 0.91; Ti -1.97 -2.17 0.10; Ti 2.15 1.98 0.52; Ti -0.52 2.35 1.88; Ti -2.76 0.45 1.49; Ti -0.89 -1.48 2.73; N 1.43 1.67 2.39; O -1.07 -2.69 -1.58; O 1.49 -1.67 -2.45; O -2.31 2.28 0.86; Ti 3.01 -0.18 -1.59"}, "moving_most_across_the_top": "the guest", "at_the_end": {"neighbours": {"N": {"count": 3, "shortest_Å": 2.05, "mean_Å": 2.17}, "O": {"count": 3, "shortest_Å": 2.14, "mean_Å": 2.18}, "Ti": {"count": 10, "shortest_Å": 2.84, "mean_Å": 3.36}}, "charge_e": 2.43, "volume_Å³": 10.8, "moment_μB": 0.0, "cell's_moment_μB": 1.4}, "jump_Å": 2.22, "neighbours_left_behind": 9, "other_atoms_that_moved_over_1_Å": [], "band": [[0.0, 0.0], [0.1, 0.08], [0.2, 0.27], [0.5, 0.43], [1.0, 0.92], [1.5, 0.1], [1.8, -0.56], [2.0, -0.76], [2.2, -0.92]], "band's_warnings": ["neb_electronic_states"], "moved_with_spin": false, "rise_in_the_cell's_pressure_from_start_to_top_GPa": -0.01, "estimated_change_at_a_relaxed_volume_eV": {"barrier": 0.0}}}], "run_times": ["r²SCAN relaxations and elastic bands in our DFT code, for a hop into a vacancy, 4 runs (119 atoms): 23 to 35 s each on one H200.", "searches for lower electronic states, and single points in r²SCAN, PBEsol and RPBE, in our DFT code, 7 runs (119 to 120 atoms): 40 to 218 s each on one H200.", "a search for paths on the learned potential PET-MAD-S 1.6, 4 runs (119 atoms): 464 to 849 s each on 4 vCPUs (AMD EPYC, Intel Xeon).", "r²SCAN relaxations and elastic bands in our DFT code, for a hop into a vacancy, 4 runs (119 atoms): 26 to 32 s each on one H100.", "searches for lower electronic states, and single points in r²SCAN, PBEsol and RPBE, in our DFT code, 8 runs (119 to 120 atoms): 42 to 240 s each on one H100.", "r²SCAN relaxations in our DFT code, of a guest on the host's site, 4 runs (120 atoms): 120 to 242 s each on 8 vCPUs (AMD EPYC 9755, Intel Xeon).", "r²SCAN relaxation of an element's crystal in our DFT code, 2 runs (2 atoms): 15 to 49 s each on 8 vCPUs (AMD EPYC, Intel Xeon).", "PBEsol relaxation of an element's crystal in our DFT code, 2 runs (2 atoms): 12 to 38 s each on 8 vCPUs (AMD EPYC, Intel Xeon).", "RPBE relaxation of an element's crystal in our DFT code, 2 runs (2 atoms): 12 to 47 s each on 8 vCPUs (AMD EPYC, Intel Xeon)."]}